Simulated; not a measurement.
{"formula": "AuZr2O2", "space_group": "I4/mmm", "property": "relaxed structure and formation energy", "method": {"name": "r²SCAN", "program": "dft", "known_error": "On oxides and halides in our tests, it missed measured formation enthalpies by 0.07 eV per atom and volumes by 1% on average. Its competing phases and elements may have used any of our builds. Put on one zero, their energies agreed within 0.13 meV per atom in nine of ten, but about one magnetic run in fifty ended in another state."}, "notes": ["DFT took every step of the relaxation. No distortion of lower symmetry was looked for, except any that an order of spins or orbitals brings, so the crystal may be unstable against one.", "The values with spin–orbit coupling rest on a further run, with no atom moved. All the others leave it out.", "The hull is built from a list of measured and predicted phases of these elements, in the same method. Most of those were relaxed by a learned potential and then loosely by DFT, which in a few left the potential's cell as it was.", "In our tests the cohesive energies of 22 transition metals missed by 0.4 eV per atom on average, and a compound carries its elements' errors in proportion.", "The states at the Fermi level are averaged over about 0.1 eV.", "The formation energy is relative to fcc Au, ω-Zr (lower in r²SCAN than its usual form) and O₂ molecules.", "Our list of phases has no other structure of this formula, so none was compared."], "caution": "Some of these results are doubtful; see the notes after them.", "values": {"formation_energy_eV_per_atom": -2.373, "energy_above_hull_meV_per_atom": 117, "cohesive_energy_eV_per_atom": 6.47, "band_gap_eV": 0.0, "states_at_fermi_level_per_eV_per_atom": 0.43, "unenhanced_sommerfeld_coefficient_mJ_per_K2_per_mol_of_atoms": 1.01, "density_g_per_cm3": 9.18, "volume_Å3_per_atom": 14.89, "magnetic_order": "none", "formation_energy_with_spin_orbit_eV_per_atom": -2.381, "band_gap_with_spin_orbit_eV": 0.0, "states_at_fermi_level_with_spin_orbit_per_eV_per_atom": 0.45, "dimensions_of_bonding": 3, "is_polar": false, "nearest_neighbours_Å": {"Zr–O": 2.16, "Au–Zr": 3.08}, "neighbours": {"Au": "8 Zr at 3.08 Å", "Zr": "4 O at 2.16 Å, 4 Au at 3.08 Å and 9 Zr (1 at 3.13, 4 at 3.42 and 4 at 3.75 Å) [1 more Au at 3.72 Å]", "O": "4 Zr at 2.16 Å"}, "shortest_distances_of_other_pairs_Å": {"Au–Au": 3.75}, "lowest_mixture_of_other_formulas": [{"formula": "ZrO2", "space_group": "P2_1/c", "share_of_atoms": 0.42, "formation_energy_eV_per_atom": -3.742, "structure_is_from": "the Materials Project"}, {"formula": "Zr7Au10", "space_group": "Cmce", "share_of_atoms": 0.34, "formation_energy_eV_per_atom": -0.652, "structure_is_by_analogy": true}, {"formula": "ZrO", "space_group": "P-62m", "share_of_atoms": 0.24, "formation_energy_eV_per_atom": -2.905, "structure_is_by_analogy": true}], "energy_above_that_mixture_meV_per_atom": 117}, "structure": {"cell": {"a": 3.752, "c": 10.575}, "sites": [["Au", "2a", 0, 0, 0], ["Zr", "4e", 0, 0, 0.3519], ["O", "4d", 0, 0.5, 0.25]], "relaxed_in": "r²SCAN", "before_relaxation": {"source": "a calculated one from the Alexandria database", "space_group": "I4/mmm", "cell": {"a": 3.788, "c": 10.669}, "sites": [["Au", "2a", 0, 0, 0], ["Zr", "4e", 0, 0, 0.3524], ["O", "4d", 0, 0.5, 0.25]]}}, "notes_on_the_results": {"notes": ["Through its 4 O, Zr shares edges with 4 Zr, and corners with 4 Zr (Zr–O–Zr 120°). That count leaves out Au.", "Started from a learned potential's guess instead, DFT relaxes the crystal into another form, which isn't clearly lower.", "No lower state came from starting with parallel or opposed spins."]}, "run_times": {"relaxation_and_ground_state": ["The learned potential PET-MAD, first guess at the structure, which DFT may not use (5 atoms): 10 s on 4 vCPUs (Intel Xeon).", "r²SCAN single point, 23 runs: from 4 s (5 atoms, 512 k-points, light settings) to 22 s (10 atoms, 200 k-points, spin-polarised, light settings) on 4 vCPUs (AMD EPYC), summing to 4.2 min.", "r²SCAN relaxation, 6 runs (5 atoms): from 9 s (200 k-points, 6 steps) to 29 s (512 k-points, spin-polarised, 10 steps) on 4 vCPUs (AMD EPYC), summing to 85 s.", "r²SCAN single point with band energies (5 atoms, 576 k-points, bands at 284 k-points): 12 s on 4 vCPUs (AMD EPYC).", "r²SCAN single point with density of states (5 atoms, 243 k-points, 1,944-point k-mesh for the density of states): 8 s on 4 vCPUs (AMD EPYC).", "r²SCAN+SOC single point with density of states (5 atoms, 243 k-points, 1,944-point k-mesh for the density of states): 12 s on 16 vCPUs (AMD EPYC).", "Together these used 28 vCPU-minutes."]}}